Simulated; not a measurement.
{"formula": "Ag3Sn4Te8", "space_group": "C2/m", "property": "relaxed structure and formation energy", "method": {"name": "r²SCAN+rVV10", "program": "dft"}, "notes": ["A learned potential took the relaxation's first steps, and DFT finished it. No distortion of lower symmetry was looked for, except any that an order of spins or orbitals brings, so the crystal may be unstable against one.", "The values with spin–orbit coupling rest on a further run, with no atom moved. All the others leave it out.", "The hull is built from a list of measured and predicted phases of these elements, in the same method. Most of those were relaxed by a learned potential and then loosely by DFT, which in a few left the potential's cell as it was.", "In our tests the cohesive energies of 22 transition metals missed by 0.4 eV per atom on average, and a compound carries its elements' errors in proportion.", "The states at the Fermi level are averaged over about 0.1 eV.", "A label such as Ag1 counts that element's sites, in the structure's order.", "The formation energy is relative to fcc Ag, grey Sn and trigonal Te.", "Our list of phases has no other structure of this formula, so none was compared."], "values": {"formation_energy_eV_per_atom": -0.162, "energy_above_hull_meV_per_atom": 44, "cohesive_energy_eV_per_atom": 3.06, "band_gap_eV": 0.0, "states_at_fermi_level_per_eV_per_atom": 0.39, "unenhanced_sommerfeld_coefficient_mJ_per_K2_per_mol_of_atoms": 0.92, "density_g_per_cm3": 7.01, "volume_Å3_per_atom": 28.73, "magnetic_order": "none", "formation_energy_with_spin_orbit_eV_per_atom": -0.156, "band_gap_with_spin_orbit_eV": 0.0, "states_at_fermi_level_with_spin_orbit_per_eV_per_atom": 0.38, "dimensions_of_bonding": 3, "is_polar": false, "nearest_neighbours_Å": {"Ag–Te": 2.94, "Sn–Te": 2.96}, "neighbours": {"Ag1": "6 Te (4 at 2.94 and 2 at 2.96 Å) [AgTe₆ octahedron]", "Ag2": "6 Te (2 at 2.99, 2 at 3.00 and 2 at 3.01 Å) [AgTe₆ octahedron]", "Sn1": "6 Te (2 at 3.03, 2 at 3.05 and 2 at 3.06 Å) [SnTe₆ octahedron]", "Sn2 and Sn3": "6 Te at 2.96 to 3.05 Å [SnTe₆ octahedron]", "Te1": "3 Ag (1 at 2.96 and 2 at 2.99 Å) and 3 Sn (2 at 3.00 and 1 at 3.05 Å)", "Te2": "3 Sn (2 at 2.99 and 1 at 3.02 Å) and 2 Ag at 3.00 Å", "Te3": "1 Ag at 2.94 Å and 4 Sn (2 at 3.01, 1 at 3.05 and 1 at 3.06 Å)", "Te4": "3 Ag (1 at 2.94 and 2 at 3.01 Å) and 2 Sn at 2.96 and 3.03 Å"}, "lowest_mixture_of_other_formulas": [{"formula": "AgSnTe2", "space_group": "R-3m", "share_of_atoms": 0.8, "formation_energy_eV_per_atom": -0.208, "structure_is_by_analogy": true}, {"formula": "Sn3Te4", "space_group": "R-3m", "share_of_atoms": 0.156, "formation_energy_eV_per_atom": -0.252, "structure_is_from": "Alexandria"}, {"formula": "Te", "share_of_atoms": 0.044}], "energy_above_that_mixture_meV_per_atom": 44}, "structure": {"cell": {"a": 11.947, "b": 12.023, "c": 8.444, "beta": 134.71}, "sites": [["Ag", "2a", 0, 0, 0], ["Ag", "4e", 0.25, 0.25, 0], ["Sn", "2b", 0, 0.5, 0], ["Sn", "2d", 0, 0.5, 0.5], ["Sn", "4f", 0.25, 0.25, 0.5], ["Te", "4g", 0, 0.2461, 0], ["Te", "4h", 0, 0.2488, 0.5], ["Te", "4i", 0.2401, 0, 0.4906], ["Te", "4i", 0.2492, 0, 0.0062]], "relaxed_in": "r²SCAN+rVV10", "before_relaxation": {"source": "a calculated one from the Alexandria database", "space_group": "C2/m", "cell": {"a": 12.106, "b": 12.154, "c": 8.57, "beta": 134.76}, "sites": [["Ag", "2a", 0, 0, 0], ["Ag", "4e", 0.25, 0.25, 0], ["Sn", "2b", 0, 0.5, 0], ["Sn", "2d", 0, 0.5, 0.5], ["Sn", "4f", 0.25, 0.25, 0.5], ["Te", "4g", 0, 0.2452, 0], ["Te", "4h", 0, 0.2494, 0.5], ["Te", "4i", 0.2413, 0, 0.4905], ["Te", "4i", 0.25, 0, 0.0096]]}}, "notes_on_the_results": {"notes": ["Through its 6 Te, Ag1 shares edges with 4 Ag and 6 Sn, and corners with 6 Sn. Through its 6 Te, Ag2 shares edges with 2 Ag and 8 Sn, and corners with 6 Ag (Ag–Te–Ag 178 to 179°). Through its 6 Te, Sn1 shares edges with 4 Ag and 6 Sn, and corners with 6 Ag. Through its 6 Te, Sn2 shares edges with 6 Ag and 6 Sn. Through its 6 Te, Sn3 shares edges with 6 Ag and 4 Sn, and corners with 6 Sn (Sn–Te–Sn 177 to 179°).", "No lower state came from starting with parallel spins."], "on_the_method": {"known_error": "On compounds with a large volume per atom in our tests, it missed measured formation enthalpies by 0.06 eV per atom and volumes by 1.7% on average. Its competing phases and elements may have used any of our builds. Put on one zero, their energies agreed within 0.13 meV per atom in nine of ten, but about one magnetic run in fifty ended in another state."}}, "run_times": {"relaxation_and_ground_state": ["The learned potential PET-MAD, first guess at the structure, which DFT may not use (15 atoms): 16 s on 4 vCPUs (AMD EPYC).", "r²SCAN+rVV10 single point, 5 runs (15 atoms): from 10 s (75 k-points, light settings) to 21 s (192 k-points) on 16 vCPUs (Intel Xeon), summing to 75 s.", "r²SCAN+rVV10 relaxation (15 atoms, 96 k-points, 6 steps): 46 s on 16 vCPUs (Intel Xeon).", "r²SCAN+rVV10 single point with band energies (15 atoms, 5×5×5 k-mesh, bands at 150 k-points): 41 s on 16 vCPUs (Intel Xeon).", "r²SCAN+rVV10 single point with density of states (15 atoms, 48 k-points, 384-point k-mesh for the density of states): 33 s on 16 vCPUs (Intel Xeon).", "r²SCAN+rVV10+SOC single point with density of states (15 atoms, 48 k-points, 384-point k-mesh for the density of states): 1.9 min on 16 vCPUs (Intel Xeon).", "Together these used 83 vCPU-minutes."]}}